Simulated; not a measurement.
{"title": "The resistivity that dilute C adds to Al3Li", "method": "Plane-wave PAW DFT in our DFT code, at 570 eV with a Fermi–Dirac smearing of 0.1 eV. In a small cell of 64 sites, r²SCAN relaxed each defect from one or more shaken starts with no symmetry, and the lowest end was searched for lower electronic and magnetic states in each functional but LAK, which is run without spin, and only where r²SCAN finds no moment. A moment that gains under 0.01 eV is dropped. That form, and up to two within 0.2 eV of it, were then relaxed with their symmetry held in a large cell of 216 sites at the crystal's own lattice, which chose between them. The resistivity is that of a lone defect in the infinite metal, to all orders in the large cell's self-consistent potential (on 3×3×3 k-points), and is averaged over its equivalent sites and orientations. One at.% is one defect for each 100 of the crystal's atoms. At the Al site, a separate search in that small cell began with the guest in holes beside the empty site, or in the place of an unlike neighbour that had moved onto it. A few of its lowest new ends were further starts, and were ranked in the large cell too. One is taken if it's lower by about 0.02 eV or more. PBEsol, RPBE and LAK take the same structure, scaled to their own volume of the crystal. It's the cold, dilute limit, with no phonons, clusters or Kondo effect, and with no spin–orbit coupling unless that is named.", "our tests": "In our r²SCAN tests on about ten symmetric defects in six good metals, a denser mesh or a smearing of 0.04 eV changed the resistivity by at most 2%, and a cell of half the size by at most 4% (or 5% for one very weak scatterer). On 28 impurities' places, about twice as many fresh starts of the same kinds found nothing lower by more than about 0.01 eV, but other kinds of start often did. The functionals' spread is no bound on the error. Every guest between the sites also had a separate search, which began with it in a host atom's place. That found a lower form for about one in twelve, all in compounds, and their records give that form or tell of it. About half of all the guests between the sites also had a wider search in VASP, which led to a form lower than ours for about 4% of them, so some of the rest probably have one too. Where H, B, C, N, O, F, P, S, Cl or Ar stands for a host atom, it was also searched from farther off that site. That found a lower form or pair at about one site in five, as their records say. Other guests had that search only in a few roomy hosts. About 600 of the searched sites also had a wider search in VASP, which led to a still lower form or pair at about 4% of them, so some of the rest probably have one too.", "lab check": "This method passed its lab check on elemental metals. The main method differed from the measured residual resistivities of 67 solutes and vacancies, in 12 elemental metals, by 30% on average, where our limit for passing is 35%. The 6 vacancies were off by a factor of 1.6 on average (5 too high), and the 12 solutes in cobalt by a factor of 1.6 on average (11 too low). The worst was a magnetic solute, too low by a factor of 4.9 in r²SCAN, but within a quarter in three other functionals. The main method differed from 6 less certain values, among them Ru's only two, by a factor of 2.3 on average. We found no measurement for Rh, Ir or a compound.", "host": {"formula": "Al3Li", "structure": "L12", "space group": "Pm-3m (221)", "a, b and c in r²SCAN, Å": [4.001, 4.001, 4.001]}, "defects": [{"defect": "C between the sites", "the added resistivity in the dilute limit, in µΩ·cm per at.%, as a mean over directions": {"r²SCAN": 10.6, "PBEsol": 10.0, "RPBE": 10.1, "LAK": 11.0}, "the methods' range, as % of their mean": 10, "that resistivity from the small cell, in r²SCAN": {"relaxed": 10.7}, "the relaxed defect, in r²SCAN": {"nearest atoms' distances from it, Å (and those of their sites in the perfect crystal)": ["4 Al at 2.00 (2.00)", "2 Li at 2.08 (2.00)"], "largest move of a host atom, Å": 0.08, "swelling of the crystal at a fixed number of sites, Å³, from the stress": 5.4, "Bader charge, e": -3.24, "host atoms' median Bader charges, e": {"Li": 0.85, "Al": -0.28}}, "search": {"starts": 5, "of which ended in this form": 2, "next lowest ends, in r²SCAN": [{"eV higher, in the small cell": 0.56, "nearest atoms": {"Al": 6}, "shortest distance, Å": 2.1}]}, "doubts": ["Some of these results are doubtful; see the notes after them."], "notes_on_the_results": {"doubts": ["Its r²SCAN energy of formation is about 0.3 eV higher than in the small cell, and so may not have converged."]}}, {"defect": "C beside a vacancy on the Li site", "the added resistivity in the dilute limit, in µΩ·cm per at.%, as a mean over directions": {"r²SCAN": 10.9, "PBEsol": 10.3, "RPBE": 10.3, "LAK": 11.3}, "the methods' range, as % of their mean": 9, "that resistivity from the small cell, in r²SCAN": {"relaxed": 10.9, "with the host's atoms left on their sites": 11.0}, "the relaxed defect, in r²SCAN": {"nearest atoms' distances from it, Å (and those of their sites in the perfect crystal)": ["4 Al at 1.98 (2.00)", "1 Li at 2.09 (2.01)"], "largest move of a host atom, Å": 0.08, "distance from the site's middle, Å": 1.99, "swelling of the crystal at a fixed number of sites, Å³, from the stress": -0.1, "Bader charge, e": -3.11, "host atoms' median Bader charges, e": {"Li": 0.85, "Al": -0.28}}, "search": {"starts": 6, "of which ended in this form": 3, "next lowest ends, in r²SCAN": [{"eV higher, in the small cell": 0.44, "nearest atoms": {"Al": 5, "Li": 1}, "shortest distance, Å": 2.01}, {"eV higher, in the small cell": 0.75, "nearest atoms": {"Al": 6}, "shortest distance, Å": 1.94}]}, "doubts": ["Some of these results are doubtful; see the notes after them."], "notes_on_the_results": {"doubts": ["Its r²SCAN energy of formation is about 0.4 eV higher than in the small cell, and so may not have converged.", "In r²SCAN it lies 0.2 eV above two separate defects, C between the sites and a vacancy on the Li site, so it's probably only metastable against parting into those."]}}, {"defect": "C in a hole 2.3 Å from a vacancy on the Al site", "the added resistivity in the dilute limit, in µΩ·cm per at.%, as a mean over directions": {"r²SCAN": 11.8, "PBEsol": 11.1, "RPBE": 11.2, "LAK": 12.2}, "the methods' range, as % of their mean": 10, "that resistivity from the small cell, in r²SCAN": {"relaxed": 11.8, "with the host's atoms left on their sites": 11.9}, "the relaxed defect, in r²SCAN": {"nearest atoms' distances from it, Å (and those of their sites in the perfect crystal)": ["1 Al at 2.02 (1.74)", "4 Al at 2.06 (2.02)"], "largest move of a host atom, Å": 0.28, "distance from the site's middle, Å": 2.26, "swelling of the crystal at a fixed number of sites, Å³, from the stress": 0.1, "Bader charge, e": -3.43, "host atoms' median Bader charges, e": {"Li": 0.85, "Al": -0.28}}, "search": {"starts": 8, "of which ended in this form": 1, "next lowest ends, in r²SCAN": [{"eV higher, in the large cell": 0.18, "nearest atoms": {"Al": 4, "Li": 2}, "shortest distance, Å": 1.98}, {"eV higher, in the large cell": 0.31, "nearest atoms": {"Al": 3, "Li": 3}, "shortest distance, Å": 1.96}, {"eV higher, in the small cell": 0.36, "nearest atoms": {"Al": 3, "Li": 2}, "shortest distance, Å": 1.93}]}}], "where it sits": {"about": "Each place's energy over the lowest one's, in eV, with any host atom that it replaces returned to the crystal. Vibrations are left out, and this doesn't say how much dissolves. The energies depend on the host's chemical potentials, and are given at the two outer bounds, where one of its own point defects costs nothing. A compound that forms a second phase first can stop an eV or more short of either. A functional is left out if those defects lack it, or if in it they would form by themselves. A place that is lowest at both bounds is lowest at any composition, and otherwise these don't settle it.", "at the bound that is rich in Al": {"between the sites": {"r²SCAN": 0.0, "PBEsol": 0.0, "RPBE": 0.0}, "beside a vacancy on the Li site": {"r²SCAN": 0.66, "PBEsol": 0.73, "RPBE": 0.61}, "in a hole 2.3 Å from a vacancy on the Al site": {"r²SCAN": 0.68, "PBEsol": 0.85, "RPBE": 0.73}}, "at the bound that is rich in Li": {"between the sites": {"r²SCAN": 0.0, "PBEsol": 0.0, "RPBE": 0.0}, "beside a vacancy on the Li site": {"r²SCAN": 1.03, "PBEsol": 1.07, "RPBE": 0.94}, "in a hole 2.3 Å from a vacancy on the Al site": {"r²SCAN": 0.56, "PBEsol": 0.73, "RPBE": 0.61}}, "halfway between those": {"between the sites": {"r²SCAN": 0.0, "PBEsol": 0.0, "RPBE": 0.0}, "beside a vacancy on the Li site": {"r²SCAN": 0.85, "PBEsol": 0.9, "RPBE": 0.78}, "in a hole 2.3 Å from a vacancy on the Al site": {"r²SCAN": 0.62, "PBEsol": 0.79, "RPBE": 0.67}}}, "series": ["The resistivity of C between the sites in conductors for wiring", "The resistivity of foreign atoms between the sites of Al3Li", "The resistivity of C in place of an atom in conductors for wiring", "The resistivity of foreign atoms on the Li site of Al3Li", "The resistivity of foreign atoms on the Al site of Al3Li"], "structures, in r²SCAN": {"crystal": {"primitive vectors, Å": [[4.001, 0.0, 0.0], [0.0, 4.001, 0.0], [0.0, 0.0, 4.001]], "atoms, Å": ["Li 0 0 0", "Al 2.0005 2.0005 0", "Al 2.0005 0 2.0005", "Al 0 2.0005 2.0005"], "supercell, in primitive vectors": [[3, 0, 3], [0, 3, 3], [-3, 0, 3]]}, "C between the sites": {"place in the crystal, Å": [0.0, 0.0, 2.0], "nearest atoms, from there": ["C 0 0 0", "Al 1.998 0 0", "Al 0 1.998 0", "Al 0 -1.998 0", "Al -1.998 0 0", "Li 0 0 -2.08", "Li 0 0 2.08", "Al -2.046 2.046 2.047", "Al -2.046 -2.046 -2.047", "Al -2.046 -2.046 2.047", "Al 2.046 2.046 -2.047", "Al 2.046 2.046 2.047", "Al 2.046 -2.046 -2.047", "Al 2.046 -2.046 2.047", "Al -2.046 2.046 -2.047", "Al 3.981 1.999 0", "Al -1.999 -3.981 0", "Al -3.981 -1.999 0", "Al 1.999 3.981 0", "Al 1.999 -3.981 0", "Al 3.981 -1.999 0", "Al -3.981 1.999 0", "Al -1.999 3.981 0"]}, "C beside a vacancy on the Li site": {"place in the crystal, Å": [0.0, 0.0, 0.0], "nearest atoms, from there": ["C 0 1.987 0", "Al 1.979 1.945 0", "Al 0 1.945 1.979", "Al 0 1.945 -1.979", "Al -1.979 1.945 0", "Al -1.974 -1.958 0", "Al 0 -1.958 -1.974", "Al 1.974 -1.958 0", "Al 0 -1.958 1.974", "Al 2.034 -0.049 2.034", "Al 2.034 -0.049 -2.034", "Al -2.034 -0.049 -2.034", "Al -2.034 -0.049 2.034", "Li 0 -3.984 0", "Li 3.99 -0.012 0", "Li 0 -0.012 3.99", "Li 0 -0.012 -3.99", "Li -3.99 -0.012 0", "Li 0 4.08 0", "Al 3.977 1.995 -1.996", "Al 3.977 1.995 1.996", "Al -1.996 1.995 3.977", "Al 1.996 1.995 3.977", "Al 1.996 1.995 -3.977", "Al -1.996 1.995 -3.977", "Al -3.977 1.995 -1.996", "Al -3.977 1.995 1.996"]}, "C in a hole 2.3 Å from a vacancy on the Al site": {"place of the site that lost its atom, Å": [2.0, 2.0, 0.0], "nearest atoms, from there": ["C 0 0 -2.261", "Li 2.011 -2.011 0.068", "Li 2.011 2.011 0.068", "Li -2.011 -2.011 0.068", "Li -2.011 2.011 0.068", "Al 1.982 0 2.042", "Al 0 -1.982 2.042", "Al -1.982 0 2.042", "Al 0 1.982 2.042", "Al 2.047 0 -1.991", "Al 0 -2.047 -1.991", "Al -2.047 0 -1.991", "Al 0 2.047 -1.991", "Al 3.946 0 0.029", "Al 0 3.946 0.029", "Al 0 -3.946 0.029", "Al -3.946 0 0.029", "Al 0 0 4.04", "Al 0 0 -4.28", "Al 3.971 -2.008 -1.999", "Al 2.008 -3.971 -1.999", "Al -3.971 2.008 -1.999", "Al -2.008 3.971 -1.999", "Al -2.008 -3.971 -1.999", "Al 3.971 2.008 -1.999", "Al 2.008 3.971 -1.999", "Al -3.971 -2.008 -1.999"]}}, "run_times": ["r²SCAN relaxation of the perfect crystal in our DFT code (4 atoms): 8 s on 8 vCPUs (AMD EPYC).", "r²SCAN relaxations from several starts, without symmetry, in our DFT code, 5 runs (64 to 65 atoms): 77 to 728 s each on 16 vCPUs (AMD EPYC, AMD EPYC 9755, AMD EPYC 9R45, Intel Xeon 6975P-C).", "r²SCAN search for lower electronic states in our DFT code, 3 runs (64 to 65 atoms): 68 to 125 s each on 16 vCPUs (AMD EPYC, AMD EPYC 9R45, Intel Xeon 6975P-C).", "PBEsol stresses of the perfect crystal, for its volume, in our DFT code (4 atoms): 7 s on 8 vCPUs (Intel Xeon).", "PBEsol search for lower electronic states in our DFT code, 3 runs (64 to 65 atoms): 42 to 55 s each on 16 vCPUs (AMD EPYC, AMD EPYC 9R45, Intel Xeon).", "RPBE stresses of the perfect crystal, for its volume, in our DFT code (4 atoms): 6 s on 8 vCPUs (Intel Xeon).", "RPBE search for lower electronic states in our DFT code, 3 runs (64 to 65 atoms): 69 to 93 s each on 16 vCPUs (AMD EPYC, AMD EPYC 9755, Intel Xeon).", "r²SCAN relaxation in our DFT code, 5 runs (216 to 217 atoms): 51 to 1,111 s each on 16 vCPUs (AMD EPYC, Intel Xeon, Intel Xeon 6975P-C).", "r²SCAN residual resistivity in our DFT code, 8 runs (64 to 217 atoms): 33 to 332 s each on 16 vCPUs (AMD EPYC, AMD EPYC 9755, Intel Xeon, Intel Xeon 6975P-C).", "PBEsol residual resistivity in our DFT code, 3 runs (216 to 217 atoms): 182 to 506 s each on 16 vCPUs (Intel Xeon).", "RPBE residual resistivity in our DFT code, 3 runs (216 to 217 atoms): 244 to 530 s each on 16 vCPUs (AMD EPYC, Intel Xeon).", "LAK stresses of the perfect crystal, for its volume, in our DFT code (4 atoms): 9 s on 8 vCPUs (Intel Xeon).", "LAK residual resistivity in our DFT code, 3 runs (216 to 217 atoms): 274 to 305 s each on 16 vCPUs (Intel Xeon, Intel Xeon 6975P-C).", "r²SCAN single point on the perfect supercell in our DFT code, 2 runs (64 to 216 atoms): 6 to 24 s each on 16 vCPUs (AMD EPYC, Intel Xeon).", "PBEsol single point on the perfect supercell in our DFT code (216 atoms): 15 s on 16 vCPUs (Intel Xeon).", "RPBE single point on the perfect supercell in our DFT code (216 atoms): 13 s on 16 vCPUs (Intel Xeon).", "r²SCAN stresses of the perfect crystal, for its volume, in our DFT code (4 atoms): 8 s on 8 vCPUs (Intel Xeon)."]}